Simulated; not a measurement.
{"formula": "VNi6Si", "space_group": "P4/mmm", "property": "relaxed structure and formation energy", "method": {"name": "r²SCAN", "program": "dft", "known_error": "On magnetic metals in our tests, it missed measured formation enthalpies by 0.08 eV per atom and volumes by 2% on average. Its competing phases and elements may have used any of our builds. Put on one zero, their energies agreed within 0.13 meV per atom in nine of ten, but about one magnetic run in fifty ended in another state."}, "notes": ["A learned potential took the relaxation's first steps, and DFT finished it. No distortion of lower symmetry was looked for, except any that an order of spins or orbitals brings, so the crystal may be unstable against one.", "The hull is built from a list of measured and predicted phases of these elements, in the same method. Most of those were relaxed by a learned potential and then loosely by DFT, which in a few left the potential's cell as it was.", "In our tests the cohesive energies of 22 transition metals missed by 0.4 eV per atom on average, and a compound carries its elements' errors in proportion.", "The states at the Fermi level are averaged over about 0.1 eV.", "A label such as Ni1 counts that element's sites, in the structure's order.", "The formation energy is relative to bcc V, ferromagnetic fcc Ni and diamond Si.", "Our list of phases has no other structure of this formula, so none was compared."], "caution": "Some of these results are doubtful; see the notes after them.", "values": {"formation_energy_eV_per_atom": -0.312, "energy_above_hull_meV_per_atom": 18, "cohesive_energy_eV_per_atom": 4.97, "band_gap_eV": 0.0, "states_at_fermi_level_per_eV_per_atom": 0.57, "unenhanced_sommerfeld_coefficient_mJ_per_K2_per_mol_of_atoms": 1.35, "density_g_per_cm3": 8.41, "volume_Å3_per_atom": 10.64, "magnetic_order": "ferromagnetic", "kind_of_order_is_decided_in_this_method": false, "net_moment_μB_per_formula_unit": 0.42, "dimensions_of_bonding": 3, "is_polar": false, "nearest_neighbours_Å": {"Ni–Ni": 2.46, "Ni–Si": 2.46, "V–Ni": 2.47}, "neighbours": {"V": "12 Ni (4 at 2.47 and 8 at 2.48 Å) [cuboctahedron]", "Ni1": "4 V at 2.47 Å and 8 Ni at 2.48 Å [cuboctahedron]", "Ni2": "8 Ni at 2.46 Å and 4 Si at 2.47 Å [cuboctahedron]", "Ni3": "8 Ni (2 at 2.46, 4 at 2.47 and 2 at 2.48 Å), 2 Si at 2.46 Å and 2 V at 2.48 Å [cuboctahedron]", "Si": "12 Ni (8 at 2.46 and 4 at 2.47 Å) [cuboctahedron]"}, "shortest_distances_of_other_pairs_Å": {"V–Si": 3.48, "V–V": 3.5, "Si–Si": 3.5}, "lowest_mixture_of_other_formulas": [{"formula": "Ni3Si", "space_group": "Pm-3m", "share_of_atoms": 0.5, "formation_energy_eV_per_atom": -0.437, "structure_is_from": "the Materials Project"}, {"formula": "VNi3", "space_group": "I4/mmm", "share_of_atoms": 0.5, "formation_energy_eV_per_atom": -0.223, "structure_is_from": "the Materials Project"}], "energy_above_that_mixture_meV_per_atom": 18}, "structure": {"cell": {"a": 3.495, "c": 6.969}, "sites": [["V", "1a", 0, 0, 0], ["Ni", "1c", 0.5, 0.5, 0], ["Ni", "1d", 0.5, 0.5, 0.5], ["Ni", "4i", 0, 0.5, 0.2518], ["Si", "1b", 0, 0, 0.5]], "relaxed_in": "r²SCAN", "before_relaxation": {"source": "a calculated one, made by putting other elements into a structure from the Materials Project or the Crystallography Open Database and relaxing it with the learned potential PET-OMat", "space_group": "P4/mmm", "cell": {"a": 3.524, "c": 7.036}, "sites": [["V", "1a", 0, 0, 0], ["Ni", "1c", 0.5, 0.5, 0], ["Ni", "1d", 0.5, 0.5, 0.5], ["Ni", "4i", 0, 0.5, 0.2513], ["Si", "1b", 0, 0, 0.5]]}}, "notes_on_the_results": {"notes": ["The magnetic order is undecided, since the lowest states are too close to rank with confidence. DFT often gives a metal weak moments that the real one lacks, so this one's may not be real."]}, "run_times": {"relaxation_and_ground_state": ["The learned potential PET-OMat, first guess at the structure, which DFT may not use (8 atoms): 7 s on 4 vCPUs (Intel Xeon).", "r²SCAN single point, 11 runs: from 9 s (8 atoms, 384 k-points, light settings) to 22 s (8 atoms, 980 k-points, spin-polarised) on 4 vCPUs (AMD EPYC), summing to 2.7 min.", "r²SCAN single point (16 atoms, 512 k-points, spin-polarised): 16 s on 16 vCPUs (AMD EPYC).", "r²SCAN relaxation (8 atoms, 432 k-points, spin-polarised, 5 steps): 10 s on 16 vCPUs (AMD EPYC).", "r²SCAN single point, 2 runs (16 atoms, spin-polarised, light settings): 33 s (192 k-points) and 43 s (250 k-points) on 16 vCPUs (AMD EPYC).", "r²SCAN single point with band energies (8 atoms, 1,024 k-points, bands at 242 k-points, spin-polarised): 16 s on 16 vCPUs (AMD EPYC).", "Together these used 43 vCPU-minutes."]}}